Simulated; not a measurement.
{"formula": "Sc3RuPt2", "space_group": "P-3m1", "property": "electric field gradients and quadrupole couplings", "method": {"name": "r²SCAN", "program": "dft", "known_error": "These runs use's own PAW data, which differ from the ground state's."}, "notes": ["The gradients are for atoms at rest. Vzz is the tensor's principal value of largest size. A coupling is the size of eQVzz/h, for the isotope's tabulated quadrupole moment Q (Stone, IAEA, INDC(NDS)-0833, 2021). A site's number counts its element's sites in the structure's order.", "Spin–orbit coupling is left out, which can move the gradients at and beside Pt. In our tests it moved some heavy elements' by next to nothing, and Bi's in Bi₂Se₃ by over half.", "We haven't compared a gradient at Pt with measurement, so the known error doesn't cover it."], "caution": "Some of these results are doubtful; see the notes after them.", "structure": {"cell": {"a": 4.593, "c": 5.628}, "sites": [["Sc", "1a", 0, 0, 0], ["Sc", "2d", "1/3", "2/3", 0.3373], ["Ru", "1b", 0, 0, 0.5], ["Pt", "2d", "1/3", "2/3", 0.8275]], "relaxed_in": "r²SCAN", "starting_structure": "a calculated one from the Alexandria database"}, "values": {"sites": {"Sc1": {"Vzz_1e21_V_per_m2": 0.03}, "Sc2": {"Vzz_1e21_V_per_m2": -0.05, "asymmetry": 0.0, "isotope": "45Sc", "quadrupole_coupling_size_MHz": 0.258, "highest_NQR_line_MHz": 0.055}, "Ru": {"Vzz_1e21_V_per_m2": 0.03}, "Pt": {"Vzz_1e21_V_per_m2": 0.54, "asymmetry": 0.0, "Vzz_axis": "along c (towards a neighbouring Sc)"}}}, "ground_state": {"method": "r²SCAN", "program": "dft", "energy_above_hull_meV_per_atom": 36, "magnetic_order": "none"}, "notes_on_the_results": {"notes": ["At Pt, a coarser mesh of k-points changes the gradient by 6%.", "By Löwdin's projections in the DFT code, Pt's d orbitals hold 9.01 electrons, and dxy + dx²−y² − (dxz + dyz)/2 − dz² is 0.00, with z along the axis of Vzz. These counts move charge from anions to cations, so they compare only between sites with like neighbours, and to about 0.03 electron. A positive imbalance makes Vzz more positive, but uneven p orbitals, which aren't counted, often outweigh it.", "The gradient at Pt is what is left of large parts that cancel.", "At Sc1, Sc2 and Ru, a coarser mesh of k-points may change the gradient by up to a quarter, or by 0.04 × 10²¹ V/m² where it is small.", "At Sc1 the asymmetry comes out as 0.00, and 45Sc's coupling and highest NQR line as 0.178 and 0.038 MHz. Only Vzz is given as a value, and it shows only that the gradient is near zero, since in a metal so small a one may be mostly the k-mesh's noise.", "At Ru the asymmetry comes out as 0.00, and 101Ru's coupling and highest NQR line as 0.34 and 0.102 MHz. Only Vzz is given as a value, and it shows only that the gradient is near zero, since in a metal so small a one may be mostly the k-mesh's noise.", "The remaining notes are on the crystal's structure and ground state.", "Another structure of this formula, one from Alexandria in space group P4/mmm, lies 29 meV per atom below the crystal."]}, "run_times": {"this_property": ["r²SCAN single point with electric field gradients (6 atoms, 3,888 k-points): 1.9 min on 4 vCPUs (Intel Xeon).", "r²SCAN single point with electric field gradients on a coarser k-mesh as a check (6 atoms, 2,304 k-points): 33 s on 4 vCPUs (Intel Xeon).", "r²SCAN single point (6 atoms, 972 k-points): 30 s on 4 vCPUs (Intel Xeon).", "Together these used 12 vCPU-minutes."]}}